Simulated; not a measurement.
{"formula": "CdZnSe2", "space_group": "Pmn2_1", "property": "Seebeck coefficient against doping and temperature", "of": {"carriers": "holes"}, "method": {"name": "Boltzmann equation at a constant relaxation time, on r²SCAN's bands with spin–orbit coupling and without rVV10", "program": "The DFT code and BoltzTraP2 26.3.1"}, "notes": ["BoltzTraP2 interpolated the bands from 144 k-points that symmetry leaves distinct, and misses further points near the edges by about 1 meV.", "Each mass is that of one parabolic band with as many holes and the same conductivity or Seebeck coefficient.", "The values without an axis are for grains of all orientations side by side.", "While one sign of carrier conducts, the coefficient depends on how the relaxation time changes with energy, and not on its length. The second set of values has scattering in proportion to the density of states, which in doped crystals missed measurements by more, nearly always falling short, and sometimes had the wrong sign.", "Doping only moves the Fermi level in the static crystal's bands, which is crude at 10²¹ per cm³. Phonon drag and polarons are left out, and whether the crystal can be so doped or so heated isn't calculated.", "The remaining notes are on the crystal's structure and ground state.", "The gap in r²SCAN+rVV10 is typically 20 to 30% too narrow, by our tests."], "caution": "Some of these results are doubtful; see the notes after them.", "values": {"net_doping_per_cm3": [1e+18, 1e+19, 1e+20, 1e+21], "seebeck_coefficient_microvolt_per_K": {"300 K": [447, 257, 114, 43], "600 K": [576, 380, 204, 83], "900 K": [652, 455, 267, 118]}, "seebeck_coefficient_with_scattering_by_density_of_states_microvolt_per_K": {"300 K": [357, 172, 48, 15], "600 K": [479, 284, 118, 35], "900 K": [542, 357, 175, 56]}, "seebeck_coefficient_by_axis_microvolt_per_K": {"a": {"300 K": [432, 241, 94, 44], "600 K": [553, 358, 184, 81], "900 K": [633, 436, 251, 114]}, "b": {"300 K": [473, 285, 137, 35], "600 K": [600, 403, 220, 76], "900 K": [663, 466, 274, 113]}, "c": {"300 K": [486, 297, 145, 47], "600 K": [615, 419, 234, 92], "900 K": [682, 485, 292, 129]}}, "conductivity_over_relaxation_time_1e18_per_ohm_m_s": {"300 K": [0.044, 0.41, 3.2, 23], "600 K": [0.032, 0.31, 2.9, 22], "900 K": [0.027, 0.27, 2.6, 22]}, "conductivity_over_relaxation_time_by_axis_1e18_per_ohm_m_s": {"a": {"300 K": [0.09, 0.84, 5.6, 32], "600 K": [0.056, 0.55, 4.6, 31], "900 K": [0.043, 0.43, 4.0, 30]}, "b": {"300 K": [0.021, 0.21, 2.0, 17], "600 K": [0.02, 0.2, 1.9, 16], "900 K": [0.018, 0.18, 1.8, 15]}, "c": {"300 K": [0.019, 0.19, 2.0, 20], "600 K": [0.02, 0.2, 2.0, 20], "900 K": [0.02, 0.2, 2.0, 20]}}, "undoped_seebeck_coefficient_microvolt_per_K": {"900 K": -569}, "undoped_seebeck_coefficient_with_scattering_by_density_of_states_microvolt_per_K": {"900 K": -727}, "undoped_seebeck_coefficient_by_axis_microvolt_per_K": {"a": {"900 K": -455}, "b": {"900 K": -632}, "c": {"900 K": -631}}, "undoped_conductivity_over_relaxation_time_1e18_per_ohm_m_s": {"900 K": 0.0015}, "undoped_conductivity_over_relaxation_time_by_axis_1e18_per_ohm_m_s": {"a": {"900 K": 0.0016}, "b": {"900 K": 0.0014}, "c": {"900 K": 0.0015}}, "undoped_carriers_of_each_sign_per_cm3": {"900 K": 6600000000000000.0}, "fermi_level_below_the_valence_band_top_eV": {"300 K": [-0.07, 0.0, 0.09, 0.29], "600 K": [-0.21, -0.09, 0.05, 0.28], "900 K": [-0.38, -0.2, -0.01, 0.26]}, "conductivity_mass_in_electron_masses": {"300 K": [0.65, 0.68, 0.89, 1.2], "600 K": [0.88, 0.9, 0.99, 1.3], "900 K": [1.0, 1.0, 1.1, 1.3]}, "seebeck_mass_in_electron_masses": {"300 K": [0.69, 0.72, 0.91, 1.4], "600 K": [0.95, 0.96, 1.1, 1.4], "900 K": [1.1, 1.1, 1.2, 1.5]}, "highest_power_factor_over_relaxation_time_1e10_W_per_m_K2_s": {"300 K": 4.7, "600 K": 16, "900 K": 30}, "doping_at_that_power_factor_per_cm3": {"300 K": 4e+20, "600 K": 6e+20, "900 K": 1e+21}, "seebeck_coefficient_at_that_power_factor_microvolt_per_K": {"300 K": 70, "600 K": 102, "900 K": 118}, "with_a_coefficient_of_at_least_100_microvolt_per_K": {"highest_power_factor_over_relaxation_time_1e10_W_per_m_K2_s": {"300 K": 4.2}, "doping_at_that_power_factor_per_cm3": {"300 K": 1e+20}, "seebeck_coefficient_at_that_power_factor_microvolt_per_K": {"300 K": 100}}, "gap_of_these_bands_eV": 1.3}, "structure": {"cell": {"a": 4.119, "b": 7.26, "c": 6.751}, "sites": [["Cd", "2a", 0, 0.0935, 0], ["Zn", "2a", 0, 0.4228, 0.4973], ["Se", "2a", 0, 0.1042, 0.6106], ["Se", "2a", 0, 0.4351, 0.1325]], "relaxed_in": "r²SCAN+rVV10", "starting_structure": "a calculated one from the Alexandria database"}, "ground_state": {"method": "r²SCAN+rVV10", "program": "dft", "energy_above_hull_meV_per_atom": 17, "magnetic_order": "none"}, "notes_on_the_results": {"notes": ["The bands have a gap of 1.30 eV, against a gap of 1.37 eV without spin–orbit coupling.", "Within 0.3 eV of their top, the valence bands have maxima at Γ (one valley) and at Γ (one valley, 0.12 eV lower).", "The undoped values hang on the gap, and the coefficient above all on the assumption that electrons and holes have the same relaxation time. At 900 K they hold only for a perfect crystal, since a real one's defects can outnumber so few carriers. At 300 and 600 K the gap is too wide for the sums to give them.", "The highest power factor is sought among the dopings of 10¹⁷ to 10²¹ per cm³ that give the coefficient the carriers' own sign, and leave the Fermi level within 0.5 eV of the gap. At 900 K it is still rising at one of those limits. At 300 K its coefficient is under 100 μV/K in size, so the carriers' own conduction of heat would leave a poor thermoelectric.", "The remaining notes are on the crystal's structure and ground state.", "Another structure of this formula, one built by analogy in space group I-42d, lies 13 meV per atom below the crystal."], "on_the_method": {"known_error": "In our only tests with gaps over 1 eV in r²SCAN, on three oxides and TiCoSb, whose gaps reach 2.2 eV, it fell short of all 14 measured coefficients, typically by a third."}}, "run_times": {"this_property": ["r²SCAN single point, 2 runs (8 atoms): 6 s (54 k-points) and 13 s (180 k-points) on 4 vCPUs (AMD EPYC).", "r²SCAN single point with band energies, 2 runs (8 atoms, 54 k-points): 7 s (bands at 4 k-points) and 13 s (bands at 78 k-points) on 4 vCPUs (AMD EPYC).", "r²SCAN+SOC single point with band energies, 4 runs (8 atoms, 54 k-points): from 19 s (bands at 48 k-points) to 26 s (bands at 58 k-points) on 16 vCPUs (AMD EPYC), summing to 90 s.", "BoltzTraP2, band interpolation and Boltzmann transport (8 atoms, 16 bands, 144 irreducible k-points): 14 s on 4 vCPUs (AMD EPYC).", "BoltzTraP2, band interpolation and search for valleys (8 atoms, 16 bands, 144 irreducible k-points): 9 s on 4 vCPUs (AMD EPYC).", "Together these used 28 vCPU-minutes."]}}